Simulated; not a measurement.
{"formula": "PbTi2O5", "space_group": "Pmmn", "property": "refractive index and optical absorption", "method": {"name": "r²SCAN by independent particles, moved to HSE06's gap, without excitons, local fields, phonons or spin–orbit coupling", "program": "dft", "known_error": "In our tests on 54 crystals with direct gaps over 1.2 eV, it missed the refractive index measured below the gap by 3% on average, while Abbe numbers were about a quarter too high, and absorption near the edge was often only half the measured."}, "notes": ["If p, d or f levels of Pb form a band edge, spin–orbit coupling mixes them, which can brighten a weak or forbidden transition, though not one that parity forbids, and can shrink the spread between polarisations.", "The onsets share the error of HSE06's gap. In our tests on 25 oxides of early transition metals to which it gave 2 to 4 eV, HSE06 missed the measured gap, mostly an edge of absorption, by 0.4 eV on average, and was usually too wide.", "The remaining notes are on the crystal's structure and ground state.", "The gap in r²SCAN is typically 20 to 30% too narrow, by our tests."], "structure": {"origin_choice": 2, "cell": {"a": 3.744, "b": 11.586, "c": 5.072}, "sites": [["Pb", "2a", 0.25, 0.25, 0.1214], ["Ti", "4e", 0.25, 0.5954, 0.3965], ["O", "2b", 0.25, 0.75, 0.5317], ["O", "4e", 0.25, 0.0744, 0.4881], ["O", "4e", 0.25, 0.6158, 0.0638]], "relaxed_in": "r²SCAN", "starting_structure": "a calculated one, made by putting other elements into a structure from the Materials Project or the Crystallography Open Database and relaxing it with the learned potential PET-OMat"}, "values": {"refractive_index_at_long_wavelengths": 2.16, "electronic_permittivity": 4.68, "refractive_index_at_589_nm": 2.23, "refractive_index_at_589_nm_by_polarisation": {"along a": 2.18, "along b": 2.18, "along c": 2.32}, "birefringence_at_long_wavelengths": 0.135, "birefringence_at_589_nm": 0.145, "abbe_number": 26, "onset_of_direct_absorption_at_1_per_μm_eV": 4.48, "onset_above_band_gap_eV": 0.72, "onset_of_direct_absorption_at_10_per_μm_eV": 4.78, "direct_absorption_at_589_nm_per_μm": 0, "efficiency_of_an_ideal_solar_cell_0.5_μm_thick_by_direct_absorption_percent": 0.0}, "ground_state": {"method": "r²SCAN", "program": "dft", "energy_above_hull_meV_per_atom": 39, "magnetic_order": "none"}, "notes_on_the_results": {"notes": ["Every transition is moved up by 1.06 eV, which makes the least direct gap 3.98 eV, as in HSE06. The band gap in HSE06 is 3.76 eV, and without phonons nothing is absorbed between the two.", "The transition across r²SCAN's least direct gap, at Γ, is forbidden or nearly so: its Kane energy 2|p|²/m is under 0.01 eV. The first transition at that point whose mean Kane energy is 1 eV or more lies 1.73 eV higher.", "Direct absorption that is under 1 per μm, but can still matter in a thick piece, begins at the least direct gap of 3.98 eV.", "Some polarisation reaches 1 per μm at 4.41 eV, and at 4.55 eV all of them do, a spread of 0.14 eV. By axis, it is first reached at 4.55 eV along a, 4.41 eV along b and 4.50 eV along c.", "Up to 11 eV, the mean ε₂, smoothed, has peaks of 4.8 at 5.9 eV and 8.9 at 8.0 eV."]}, "run_times": {"this_property": ["HSE06 single point with band energies (16 atoms, 36 k-points, bands at 3 k-points): 82 s on 16 vCPUs (AMD EPYC).", "r²SCAN single point with independent-particle optics, 2 runs (16 atoms, 72 k-points): 10 s (1 k-point for the optics, 46 empty bands) and 2.3 min (68 empty bands) on 4 vCPUs (AMD EPYC).", "Together these used 32 vCPU-minutes."]}}